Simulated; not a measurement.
{"material": "amorphous Y₀.₆Ge₀.₄O₁.₇ on GaN", "family": "amorphous insulators on GaN and silicon carbide", "design": {"channel": "GaN", "host": "Y", "guest": "Ge", "share": 0.4, "nitrogen": 0}, "what": "one periodic stack of amorphous Y₀.₆Ge₀.₄O₁.₇ and GaN(0001), with two interfaces", "formula": "Ga120Y24Ge16H18N120O77", "method": "Quenched from the melt with the learned potential PET-MAD, and partly relaxed in r²SCAN with the channel's inner planes held. The barriers use this stack's line-up, HSE06 edges for the channel, and dielectric-dependent PBE0 edges for the vibrating glass. The channel is two mirrored halves, whose backs are capped with hydrogen and face each other across a gap.", "check_against_measurements": {"summary": "Barriers for holes were compared with 18 photoemission values from three groups, mostly of simple oxides on GaN. A change of insulator within one group's values was 0.63 eV off, against 1.03 eV for predicting no change, but among the metal oxides alone it was hardly better than predicting no change. Barriers for electrons failed the same check (1.6 eV off, no better than no change), and oxynitrides, the interface's own dipole and the other properties are unchecked.", "properties": {"barrier for holes": {"bar": "missed, with an error in a change of 0.63 eV, where 0.5 was allowed and predicting no change gives 1.03", "least_change_taken_as_resolved": "0.65 eV"}}, "failed": {"barrier for electrons": "an error in a change of 1.63 eV, against a bar of 0.50 and 1.60 for predicting no change"}}, "known_limit": "Against 12 measured cases on GaN and SiC, ten of this method's conduction edges were within about 0.8 eV, as often high as low. MgO's was about 3 eV too low, and that of an oxide of Al and Ti 1.5 eV too high. So a change in the barrier for electrons between insulators was no better than predicting none.", "caveats": ["By our own rule, a cell is partly crystallised if its cations' strongest Bragg peak is over half a perfect crystal's. Glassy ones have 0.15 to 0.4 of it, and some lie between.", "The hybrid's gaps of these glasses can miss those of real films by about 2 eV either way. Silica's is 9.9 eV against a measured 8.9 (Afanas'ev and Stesmans, 2000), and MgO's barriers on GaN are 2.3 eV for holes and 0.1 for electrons, against a measured 1.2 and 2.8 (Supardan and colleagues, 2019)."], "quench_ps": 13.8, "partly_crystallised": false, "strongest_bragg_peak_of_the_cations": 0.214, "barriers_ev": {"electrons": 1.153, "holes": 1.456}, "r2scan_gap_at_one_k_point_ev": 2.223, "largest_force_left_ev_angstrom": 0.09, "structure_from_learned_potential": {"lattice_angstrom": [[9.567, 5.524, 0.0], [-9.567, 5.524, 0.0], [0.0, 0.0, 45.136]], "sites_fractional": [["Ga", 0.005, 0.5016, 0.6191], ["Ga", 0.1643, 0.8388, 0.6198], ["Ga", 0.9984, 0.9996, 0.6235], ["Ga", 0.1638, 0.3322, 0.6212], ["Ga", 0.3322, 0.677, 0.621], ["Ga", 0.3349, 0.1711, 0.6241], ["Ga", 0.5, 0.5078, 0.6232], ["Ga", 0.6698, 0.8357, 0.6246], ["Ga", 0.5022, 0.006, 0.6207], ["Ga", 0.6659, 0.3365, 0.6188], ["Ga", 0.8357, 0.6659, 0.6217], ["Ga", 0.8302, 0.1743, 0.6184], ["N", 0.1674, 0.6732, 0.6064], ["N", 0.3339, 0.0049, 0.6077], ["N", 0.1658, 0.1662, 0.6085], ["N", 0.3303, 0.5055, 0.6091], ["N", 0.5037, 0.837, 0.6083], ["N", 0.4974, 0.3394, 0.6079], ["N", 0.6688, 0.6696, 0.6082], ["N", 0.833, 0.0038, 0.6088], ["N", 0.6635, 0.1697, 0.6049], ["N", 0.8374, 0.5012, 0.6066], ["N", 0.9974, 0.8362, 0.607], ["N", 0.0016, 0.3353, 0.6056], ["Ga", 0.1672, 0.6678, 0.5634], ["Ga", 0.3339, 0.0014, 0.5644], ["Ga", 0.1667, 0.1658, 0.5649], ["Ga", 0.333, 0.5005, 0.5647], ["Ga", 0.5015, 0.834, 0.5646], ["Ga", 0.4988, 0.334, 0.5645], ["Ga", 0.6667, 0.6671, 0.5649], ["Ga", 0.8334, 0.9995, 0.5649], ["Ga", 0.6658, 0.1667, 0.5628], ["Ga", 0.8339, 0.5004, 0.5636], ["Ga", 0.9992, 0.8337, 0.5641], ["Ga", 0.0005, 0.3334, 0.563], ["N", 0.0, 0.5, 0.5499], ["N", 0.1667, 0.8333, 0.5499], ["N", 0.0, 0.0, 0.5499], ["N", 0.1667, 0.3333, 0.5499], ["N", 0.3333, 0.6667, 0.5499], ["N", 0.3333, 0.1667, 0.5499], ["N", 0.5, 0.5, 0.5499], ["N", 0.6667, 0.8333, 0.5499], ["N", 0.5, 0.0, 0.5499], ["N", 0.6667, 0.3333, 0.5499], ["N", 0.8333, 0.6667, 0.5499], ["N", 0.8333, 0.1667, 0.5499], ["Ga", 0.0, 0.5, 0.5065], ["Ga", 0.1667, 0.8333, 0.5065], ["Ga", 0.0, 0.0, 0.5065], ["Ga", 0.1667, 0.3333, 0.5065], ["Ga", 0.3333, 0.6667, 0.5065], ["Ga", 0.3333, 0.1667, 0.5065], ["Ga", 0.5, 0.5, 0.5065], ["Ga", 0.6667, 0.8333, 0.5065], ["Ga", 0.5, 0.0, 0.5065], ["Ga", 0.6667, 0.3333, 0.5065], ["Ga", 0.8333, 0.6667, 0.5065], ["Ga", 0.8333, 0.1667, 0.5065], ["N", 0.1667, 0.6667, 0.4924], ["N", 0.3333, 1.0, 0.4924], ["N", 0.1667, 0.1667, 0.4924], ["N", 0.3333, 0.5, 0.4924], ["N", 0.5, 0.8333, 0.4924], ["N", 0.5, 0.3333, 0.4924], ["N", 0.6667, 0.6667, 0.4924], ["N", 0.8333, 1.0, 0.4924], ["N", 0.6667, 0.1667, 0.4924], ["N", 0.8333, 0.5, 0.4924], ["N", 0.0, 0.8333, 0.4924], ["N", 1.0, 0.3333, 0.4924], ["Ga", 0.1667, 0.6667, 0.449], ["Ga", 0.3333, 1.0, 0.449], ["Ga", 0.1667, 0.1667, 0.449], ["Ga", 0.3333, 0.5, 0.449], ["Ga", 0.5, 0.8333, 0.449], ["Ga", 0.5, 0.3333, 0.449], ["Ga", 0.6667, 0.6667, 0.449], ["Ga", 0.8333, 1.0, 0.449], ["Ga", 0.6667, 0.1667, 0.449], ["Ga", 0.8333, 0.5, 0.449], ["Ga", 0.0, 0.8333, 0.449], ["Ga", 1.0, 0.3333, 0.449], ["N", 0.0, 0.5, 0.4348], ["N", 0.1667, 0.8333, 0.4348], ["N", 0.0, 0.0, 0.4348], ["N", 0.1667, 0.3333, 0.4348], ["N", 0.3333, 0.6667, 0.4348], ["N", 0.3333, 0.1667, 0.4348], ["N", 0.5, 0.5, 0.4348], ["N", 0.6667, 0.8333, 0.4348], ["N", 0.5, 0.0, 0.4348], ["N", 0.6667, 0.3333, 0.4348], ["N", 0.8333, 0.6667, 0.4348], ["N", 0.8333, 0.1667, 0.4348], ["Ga", 0.0, 0.5, 0.3915], ["Ga", 0.1667, 0.8333, 0.3915], ["Ga", 0.0, 0.0, 0.3915], ["Ga", 0.1667, 0.3333, 0.3915], ["Ga", 0.3333, 0.6667, 0.3915], ["Ga", 0.3333, 0.1667, 0.3915], ["Ga", 0.5, 0.5, 0.3915], ["Ga", 0.6667, 0.8333, 0.3915], ["Ga", 0.5, 0.0, 0.3915], ["Ga", 0.6667, 0.3333, 0.3915], ["Ga", 0.8333, 0.6667, 0.3915], ["Ga", 0.8333, 0.1667, 0.3915], ["N", 0.1667, 0.6667, 0.3773], ["N", 0.3333, 1.0, 0.3773], ["N", 0.1667, 0.1667, 0.3773], ["N", 0.3333, 0.5, 0.3773], ["N", 0.5, 0.8333, 0.3773], ["N", 0.5, 0.3333, 0.3773], ["N", 0.6667, 0.6667, 0.3773], ["N", 0.8333, 1.0, 0.3773], ["N", 0.6667, 0.1667, 0.3773], ["N", 0.8333, 0.5, 0.3773], ["N", 0.0, 0.8333, 0.3773], ["N", 1.0, 0.3333, 0.3773], ["H", 0.3333, 1.0, 0.3547], ["H", 0.1667, 0.1667, 0.3547], ["H", 0.3333, 0.5, 0.3547], ["H", 0.5, 0.8333, 0.3547], ["H", 0.6667, 0.6667, 0.3547], ["H", 0.6667, 0.1667, 0.3547], ["H", 0.8333, 0.5, 0.3547], ["H", 0.0, 0.8333, 0.3547], ["H", 1.0, 0.3333, 0.3547], ["Ga", 0.0058, 0.495, 0.0026], ["Ga", 0.1738, 0.8381, 0.9991], ["Ga", 0.0037, 0.9936, 0.0019], ["Ga", 0.1776, 0.3352, 0.9997], ["Ga", 0.3374, 0.6677, 0.9998], ["Ga", 0.3401, 0.1694, 0.0014], ["Ga", 0.5083, 0.4991, 0.0019], ["Ga", 0.6756, 0.8323, 0.9986], ["Ga", 0.5064, 0.9995, 0.9972], ["Ga", 0.6711, 0.3282, 0.0011], ["Ga", 0.8389, 0.6579, 0.9985], ["Ga", 0.8389, 0.1616, 0.9994], ["N", 0.172, 0.6695, 0.0142], ["N", 0.3415, 0.0019, 0.0134], ["N", 0.1698, 0.1653, 0.0145], ["N", 0.3407, 0.5028, 0.0143], ["N", 0.5073, 0.8333, 0.0126], ["N", 0.5064, 0.332, 0.0156], ["N", 0.676, 0.6663, 0.0134], ["N", 0.8378, 0.997, 0.0148], ["N", 0.6723, 0.1612, 0.0137], ["N", 0.8375, 0.4951, 0.015], ["N", 0.0023, 0.8255, 0.0143], ["N", 0.0067, 0.327, 0.0143], ["Ga", 0.1677, 0.6678, 0.0574], ["Ga", 0.3347, 1.0, 0.057], ["Ga", 0.1669, 0.1669, 0.0577], ["Ga", 0.334, 0.5007, 0.0576], ["Ga", 0.5014, 0.8339, 0.0565], ["Ga", 0.5009, 0.3331, 0.0582], ["Ga", 0.6688, 0.6675, 0.0571], ["Ga", 0.8335, 0.9997, 0.0575], ["Ga", 0.6671, 0.1652, 0.057], ["Ga", 0.8334, 0.4998, 0.0578], ["Ga", 1.0, 0.8314, 0.0574], ["Ga", 0.0006, 0.3316, 0.0576], ["N", 0.0, 0.5, 0.0717], ["N", 0.1667, 0.8333, 0.0717], ["N", 0.0, 0.0, 0.0717], ["N", 0.1667, 0.3333, 0.0717], ["N", 0.3333, 0.6667, 0.0717], ["N", 0.3333, 0.1667, 0.0717], ["N", 0.5, 0.5, 0.0717], ["N", 0.6667, 0.8333, 0.0717], ["N", 0.5, 0.0, 0.0717], ["N", 0.6667, 0.3333, 0.0717], ["N", 0.8333, 0.6667, 0.0717], ["N", 0.8333, 0.1667, 0.0717], ["Ga", 0.0, 0.5, 0.1151], ["Ga", 0.1667, 0.8333, 0.1151], ["Ga", 0.0, 0.0, 0.1151], ["Ga", 0.1667, 0.3333, 0.1151], ["Ga", 0.3333, 0.6667, 0.1151], ["Ga", 0.3333, 0.1667, 0.1151], ["Ga", 0.5, 0.5, 0.1151], ["Ga", 0.6667, 0.8333, 0.1151], ["Ga", 0.5, 0.0, 0.1151], ["Ga", 0.6667, 0.3333, 0.1151], ["Ga", 0.8333, 0.6667, 0.1151], ["Ga", 0.8333, 0.1667, 0.1151], ["N", 0.1667, 0.6667, 0.1293], ["N", 0.3333, 1.0, 0.1293], ["N", 0.1667, 0.1667, 0.1293], ["N", 0.3333, 0.5, 0.1293], ["N", 0.5, 0.8333, 0.1293], ["N", 0.5, 0.3333, 0.1293], ["N", 0.6667, 0.6667, 0.1293], ["N", 0.8333, 1.0, 0.1293], ["N", 0.6667, 0.1667, 0.1293], ["N", 0.8333, 0.5, 0.1293], ["N", 0.0, 0.8333, 0.1293], ["N", 1.0, 0.3333, 0.1293], ["Ga", 0.1667, 0.6667, 0.1726], ["Ga", 0.3333, 1.0, 0.1726], ["Ga", 0.1667, 0.1667, 0.1726], ["Ga", 0.3333, 0.5, 0.1726], ["Ga", 0.5, 0.8333, 0.1726], ["Ga", 0.5, 0.3333, 0.1726], ["Ga", 0.6667, 0.6667, 0.1726], ["Ga", 0.8333, 1.0, 0.1726], ["Ga", 0.6667, 0.1667, 0.1726], ["Ga", 0.8333, 0.5, 0.1726], ["Ga", 0.0, 0.8333, 0.1726], ["Ga", 1.0, 0.3333, 0.1726], ["N", 0.0, 0.5, 0.1868], ["N", 0.1667, 0.8333, 0.1868], ["N", 0.0, 0.0, 0.1868], ["N", 0.1667, 0.3333, 0.1868], ["N", 0.3333, 0.6667, 0.1868], ["N", 0.3333, 0.1667, 0.1868], ["N", 0.5, 0.5, 0.1868], ["N", 0.6667, 0.8333, 0.1868], ["N", 0.5, 0.0, 0.1868], ["N", 0.6667, 0.3333, 0.1868], ["N", 0.8333, 0.6667, 0.1868], ["N", 0.8333, 0.1667, 0.1868], ["Ga", 0.0, 0.5, 0.2302], ["Ga", 0.1667, 0.8333, 0.2302], ["Ga", 0.0, 0.0, 0.2302], ["Ga", 0.1667, 0.3333, 0.2302], ["Ga", 0.3333, 0.6667, 0.2302], ["Ga", 0.3333, 0.1667, 0.2302], ["Ga", 0.5, 0.5, 0.2302], ["Ga", 0.6667, 0.8333, 0.2302], ["Ga", 0.5, 0.0, 0.2302], ["Ga", 0.6667, 0.3333, 0.2302], ["Ga", 0.8333, 0.6667, 0.2302], ["Ga", 0.8333, 0.1667, 0.2302], ["N", 0.1667, 0.6667, 0.2443], ["N", 0.3333, 1.0, 0.2443], ["N", 0.1667, 0.1667, 0.2443], ["N", 0.3333, 0.5, 0.2443], ["N", 0.5, 0.8333, 0.2443], ["N", 0.5, 0.3333, 0.2443], ["N", 0.6667, 0.6667, 0.2443], ["N", 0.8333, 1.0, 0.2443], ["N", 0.6667, 0.1667, 0.2443], ["N", 0.8333, 0.5, 0.2443], ["N", 0.0, 0.8333, 0.2443], ["N", 1.0, 0.3333, 0.2443], ["H", 0.3333, 1.0, 0.2669], ["H", 0.1667, 0.1667, 0.2669], ["H", 0.3333, 0.5, 0.2669], ["H", 0.5, 0.8333, 0.2669], ["H", 0.6667, 0.6667, 0.2669], ["H", 0.6667, 0.1667, 0.2669], ["H", 0.8333, 0.5, 0.2669], ["H", 0.0, 0.8333, 0.2669], ["H", 1.0, 0.3333, 0.2669], ["O", 0.1539, 0.8438, 0.6609], ["Y", 0.4822, 0.6873, 0.692], ["O", 0.306, 0.4428, 0.7941], ["O", 0.1066, 0.6476, 0.7088], ["O", 0.6461, 0.7482, 0.7294], ["O", 0.6479, 0.6547, 0.8711], ["O", 0.7779, 0.9506, 0.8449], ["O", 0.6632, 0.3291, 0.6593], ["O", 0.1887, 0.7698, 0.8616], ["O", 0.4616, 0.8367, 0.7298], ["O", 0.7299, 0.0022, 0.7648], ["O", 0.8765, 0.424, 0.9139], ["O", 0.5189, 0.0218, 0.6611], ["Ge", 0.3705, 0.361, 0.9429], ["O", 0.7813, 0.376, 0.7855], ["Y", 0.028, 0.3317, 0.931], ["O", 0.9381, 0.7004, 0.8405], ["O", 0.6743, 0.8217, 0.6654], ["Y", 0.3109, 0.0157, 0.8521], ["O", 0.5341, 0.3263, 0.7738], ["O", 0.8402, 0.6152, 0.9566], ["Y", 0.6958, 0.6852, 0.9199], ["O", 0.1037, 0.9682, 0.8759], ["O", 0.8649, 0.1439, 0.9582], ["Y", 0.9292, 0.1282, 0.6885], ["Y", 0.1888, 0.4944, 0.8618], ["Ge", 0.6595, 0.1566, 0.6791], ["O", 0.6993, 0.5423, 0.7125], ["O", 0.4904, 0.521, 0.6642], ["O", 0.3324, 0.1961, 0.9612], ["O", 0.3359, 0.1826, 0.6648], ["Ge", 0.9357, 0.3807, 0.7996], ["Ge", 0.0388, 0.7814, 0.8718], ["O", 0.2201, 0.1976, 0.7802], ["Ge", 0.4472, 0.606, 0.8068], ["O", 0.0148, 0.4792, 0.9629], ["O", 0.9591, 0.2657, 0.7745], ["Y", 0.128, 0.7143, 0.8113], ["O", 0.3197, 0.9299, 0.7052], ["Ge", 0.3709, 0.2374, 0.7578], ["O", 0.3797, 0.2248, 0.8305], ["Y", 0.0769, 0.9299, 0.7698], ["O", 0.0933, 0.5354, 0.7748], ["Ge", 0.3654, 0.659, 0.925], ["O", 0.5995, 0.5906, 0.8052], ["O", 0.2188, 0.8048, 0.7605], ["Y", 0.5866, 0.2186, 0.8117], ["Y", 0.7464, 0.2012, 0.7457], ["O", 0.175, 0.8592, 0.9583], ["Y", 0.5078, 0.3619, 0.6893], ["O", 0.1939, 0.5644, 0.9087], ["Y", 0.0778, 0.6605, 0.9363], ["O", 0.6457, 0.3419, 0.8522], ["O", 0.9644, 0.7253, 0.906], ["Y", 0.1623, 0.3453, 0.7455], ["O", 0.3135, 0.4014, 0.8506], ["O", 0.9994, 0.2987, 0.8811], ["O", 0.449, 0.5693, 0.9153], ["O", 0.033, 0.4863, 0.8302], ["Ge", 0.1206, 0.4423, 0.684], ["O", 0.6465, 0.0852, 0.8951], ["O", 0.5211, 0.005, 0.9566], ["O", 0.9867, 0.9854, 0.6651], ["Y", 0.978, 0.0849, 0.8746], ["Ge", 0.4997, 0.0014, 0.9192], ["O", 0.9644, 0.6883, 0.775], ["Ge", 0.0537, 0.6314, 0.7482], ["O", 0.1941, 0.9305, 0.8112], ["O", 0.8146, 0.9163, 0.9064], ["O", 0.1241, 0.3112, 0.6618], ["O", 0.0421, 0.1346, 0.9206], ["Y", 0.7891, 0.2903, 0.8727], ["O", 0.3434, 0.2843, 0.9079], ["Y", 0.8507, 0.4812, 0.6889], ["O", 0.0415, 0.5134, 0.6603], ["Ge", 0.8734, 0.9975, 0.942], ["O", 0.6728, 0.3079, 0.9609], ["O", 0.8503, 0.6468, 0.6615], ["O", 0.3186, 0.6895, 0.9594], ["O", 0.9901, 0.3392, 0.7105], ["Y", 0.5652, 0.888, 0.8604], ["Ge", 0.5957, 0.842, 0.7528], ["Y", 0.5109, 0.4183, 0.8722], ["O", 0.6471, 0.2599, 0.7094], ["O", 0.7123, 0.8422, 0.9582], ["Ge", 0.2301, 0.7759, 0.6841], ["O", 0.811, 0.2279, 0.8242], ["Ge", 0.758, 0.4458, 0.9372], ["O", 0.7224, 0.0756, 0.7062], ["Y", 0.1716, 0.0288, 0.6962], ["O", 0.2662, 0.5119, 0.7075], ["O", 0.9953, 0.9651, 0.9614], ["Y", 0.8751, 0.0712, 0.8033], ["Y", 0.8168, 0.7692, 0.6943], ["O", 0.2211, 0.3692, 0.958], ["O", 0.5208, 0.0659, 0.7638], ["O", 0.3712, 0.3415, 0.7287], ["Y", 0.7314, 0.5319, 0.7606], ["O", 0.0804, 0.1468, 0.7219], ["O", 0.3987, 0.6748, 0.8376], ["Y", 0.774, 0.7468, 0.8315], ["O", 0.4565, 0.8237, 0.9059], ["O", 0.3266, 0.7136, 0.6638], ["Ge", 0.2593, 0.2819, 0.819], ["O", 0.4891, 0.747, 0.7829], ["O", 0.5206, 0.49, 0.9613], ["Ge", 0.3777, 0.9388, 0.7432], ["O", 0.6521, 0.4665, 0.9116], ["O", 0.2966, 0.0665, 0.7433], ["O", 0.5007, 0.0178, 0.8381], ["O", 0.8848, 0.4926, 0.7363], ["O", 0.0804, 0.1778, 0.8292], ["O", 0.8917, 0.891, 0.7937], ["Y", 0.1894, 0.0379, 0.9292], ["O", 0.3624, 0.0185, 0.9043], ["O", 0.0014, 0.8539, 0.7222], ["O", 0.8214, 0.2113, 0.6584]]}, "structure_after_r2scan": {"lattice_angstrom": [[9.567, 5.524, 0.0], [-9.567, 5.524, 0.0], [0.0, 0.0, 45.136]], "sites_fractional": [["Ga", 0.003, 0.4997, 0.6193], ["Ga", 0.1626, 0.8368, 0.6206], ["Ga", 0.9956, 0.9975, 0.6239], ["Ga", 0.1605, 0.3291, 0.6214], ["Ga", 0.3299, 0.6744, 0.6217], ["Ga", 0.3311, 0.1675, 0.624], ["Ga", 0.4968, 0.5055, 0.6235], ["Ga", 0.6663, 0.8326, 0.6252], ["Ga", 0.4991, 0.0033, 0.6207], ["Ga", 0.6629, 0.3338, 0.619], ["Ga", 0.8336, 0.6636, 0.6218], ["Ga", 0.8272, 0.1722, 0.6189], ["N", 0.1656, 0.6715, 0.6069], ["N", 0.3312, 0.0023, 0.6076], ["N", 0.1629, 0.1639, 0.6085], ["N", 0.3273, 0.5032, 0.6093], ["N", 0.501, 0.8343, 0.6085], ["N", 0.4946, 0.3373, 0.6081], ["N", 0.6665, 0.6675, 0.6085], ["N", 0.8301, 0.0017, 0.6092], ["N", 0.6611, 0.1676, 0.6049], ["N", 0.8351, 0.4988, 0.6067], ["N", 0.9959, 0.8344, 0.6074], ["N", 0.9988, 0.333, 0.6058], ["Ga", 0.1671, 0.6678, 0.5637], ["Ga", 0.3334, 0.0011, 0.5644], ["Ga", 0.1661, 0.1656, 0.5649], ["Ga", 0.3327, 0.5004, 0.5649], ["Ga", 0.5011, 0.8336, 0.5648], ["Ga", 0.4982, 0.3338, 0.5646], ["Ga", 0.6666, 0.6669, 0.565], ["Ga", 0.8328, 0.9993, 0.5651], ["Ga", 0.6658, 0.1666, 0.5628], ["Ga", 0.8336, 0.5002, 0.5637], ["Ga", 0.9992, 0.8337, 0.5643], ["Ga", 0.0002, 0.3332, 0.5632], ["N", 0.0, 0.5, 0.5499], ["N", 0.1667, 0.8333, 0.5499], ["N", 0.0, 0.0, 0.5499], ["N", 0.1667, 0.3333, 0.5499], ["N", 0.3333, 0.6667, 0.5499], ["N", 0.3333, 0.1667, 0.5499], ["N", 0.5, 0.5, 0.5499], ["N", 0.6667, 0.8333, 0.5499], ["N", 0.5, 0.0, 0.5499], ["N", 0.6667, 0.3333, 0.5499], ["N", 0.8333, 0.6667, 0.5499], ["N", 0.8333, 0.1667, 0.5499], ["Ga", 0.0, 0.5, 0.5065], ["Ga", 0.1667, 0.8333, 0.5065], ["Ga", 0.0, 0.0, 0.5065], ["Ga", 0.1667, 0.3333, 0.5065], ["Ga", 0.3333, 0.6667, 0.5065], ["Ga", 0.3333, 0.1667, 0.5065], ["Ga", 0.5, 0.5, 0.5065], ["Ga", 0.6667, 0.8333, 0.5065], ["Ga", 0.5, 0.0, 0.5065], ["Ga", 0.6667, 0.3333, 0.5065], ["Ga", 0.8333, 0.6667, 0.5065], ["Ga", 0.8333, 0.1667, 0.5065], ["N", 0.1667, 0.6667, 0.4924], ["N", 0.3333, 1.0, 0.4924], ["N", 0.1667, 0.1667, 0.4924], ["N", 0.3333, 0.5, 0.4924], ["N", 0.5, 0.8333, 0.4924], ["N", 0.5, 0.3333, 0.4924], ["N", 0.6667, 0.6667, 0.4924], ["N", 0.8333, 1.0, 0.4924], ["N", 0.6667, 0.1667, 0.4924], ["N", 0.8333, 0.5, 0.4924], ["N", 0.0, 0.8333, 0.4924], ["N", 1.0, 0.3333, 0.4924], ["Ga", 0.1667, 0.6667, 0.449], ["Ga", 0.3333, 1.0, 0.449], ["Ga", 0.1667, 0.1667, 0.449], ["Ga", 0.3333, 0.5, 0.449], ["Ga", 0.5, 0.8333, 0.449], ["Ga", 0.5, 0.3333, 0.449], ["Ga", 0.6667, 0.6667, 0.449], ["Ga", 0.8333, 1.0, 0.449], ["Ga", 0.6667, 0.1667, 0.449], ["Ga", 0.8333, 0.5, 0.449], ["Ga", 0.0, 0.8333, 0.449], ["Ga", 1.0, 0.3333, 0.449], ["N", 0.0, 0.5, 0.4348], ["N", 0.1667, 0.8333, 0.4348], ["N", 0.0, 0.0, 0.4348], ["N", 0.1667, 0.3333, 0.4348], ["N", 0.3333, 0.6667, 0.4348], ["N", 0.3333, 0.1667, 0.4348], ["N", 0.5, 0.5, 0.4348], ["N", 0.6667, 0.8333, 0.4348], ["N", 0.5, 0.0, 0.4348], ["N", 0.6667, 0.3333, 0.4348], ["N", 0.8333, 0.6667, 0.4348], ["N", 0.8333, 0.1667, 0.4348], ["Ga", 0.0, 0.5, 0.3915], ["Ga", 0.1667, 0.8333, 0.3915], ["Ga", 0.0, 0.0, 0.3915], ["Ga", 0.1667, 0.3333, 0.3915], ["Ga", 0.3333, 0.6667, 0.3915], ["Ga", 0.3333, 0.1667, 0.3915], ["Ga", 0.5, 0.5, 0.3915], ["Ga", 0.6667, 0.8333, 0.3915], ["Ga", 0.5, 0.0, 0.3915], ["Ga", 0.6667, 0.3333, 0.3915], ["Ga", 0.8333, 0.6667, 0.3915], ["Ga", 0.8333, 0.1667, 0.3915], ["N", 0.1667, 0.6667, 0.3773], ["N", 0.3333, 1.0, 0.3773], ["N", 0.1667, 0.1667, 0.3773], ["N", 0.3333, 0.5, 0.3773], ["N", 0.5, 0.8333, 0.3773], ["N", 0.5, 0.3333, 0.3773], ["N", 0.6667, 0.6667, 0.3773], ["N", 0.8333, 1.0, 0.3773], ["N", 0.6667, 0.1667, 0.3773], ["N", 0.8333, 0.5, 0.3773], ["N", 0.0, 0.8333, 0.3773], ["N", 1.0, 0.3333, 0.3773], ["H", 0.3333, 1.0, 0.3547], ["H", 0.1667, 0.1667, 0.3547], ["H", 0.3333, 0.5, 0.3547], ["H", 0.5, 0.8333, 0.3547], ["H", 0.6667, 0.6667, 0.3547], ["H", 0.6667, 0.1667, 0.3547], ["H", 0.8333, 0.5, 0.3547], ["H", 0.0, 0.8333, 0.3547], ["H", 1.0, 0.3333, 0.3547], ["Ga", 0.0034, 0.4978, 0.0021], ["Ga", 0.1703, 0.8379, 0.9981], ["Ga", 0.0005, 0.9943, 0.0019], ["Ga", 0.1743, 0.336, 0.9994], ["Ga", 0.3344, 0.6682, 0.0002], ["Ga", 0.3376, 0.1721, 0.0001], ["Ga", 0.5047, 0.4997, 0.0014], ["Ga", 0.6721, 0.833, 0.9991], ["Ga", 0.5026, 0.9998, 0.997], ["Ga", 0.6676, 0.3292, 0.0007], ["Ga", 0.834, 0.6579, 0.9986], ["Ga", 0.8357, 0.1626, 0.0002], ["N", 0.1694, 0.6708, 0.0143], ["N", 0.3379, 0.0032, 0.0126], ["N", 0.1673, 0.1663, 0.0142], ["N", 0.3376, 0.5029, 0.0143], ["N", 0.5045, 0.8346, 0.0128], ["N", 0.5035, 0.333, 0.0153], ["N", 0.6723, 0.6665, 0.0136], ["N", 0.8352, 0.9979, 0.015], ["N", 0.6689, 0.1624, 0.0135], ["N", 0.8342, 0.4955, 0.0149], ["N", 0.9992, 0.8259, 0.014], ["N", 0.0045, 0.3295, 0.014], ["Ga", 0.1673, 0.6682, 0.0573], ["Ga", 0.3342, 0.0003, 0.0565], ["Ga", 0.1668, 0.1671, 0.0574], ["Ga", 0.3337, 0.5006, 0.0575], ["Ga", 0.501, 0.8342, 0.0566], ["Ga", 0.5004, 0.3331, 0.0579], ["Ga", 0.6682, 0.6672, 0.0571], ["Ga", 0.8333, 0.9997, 0.0577], ["Ga", 0.6665, 0.1656, 0.057], ["Ga", 0.833, 0.4998, 0.0577], ["Ga", 0.9997, 0.8313, 0.0572], ["Ga", 0.0007, 0.3323, 0.0574], ["N", 0.0, 0.5, 0.0717], ["N", 0.1667, 0.8333, 0.0717], ["N", 0.0, 0.0, 0.0717], ["N", 0.1667, 0.3333, 0.0717], ["N", 0.3333, 0.6667, 0.0717], ["N", 0.3333, 0.1667, 0.0717], ["N", 0.5, 0.5, 0.0717], ["N", 0.6667, 0.8333, 0.0717], ["N", 0.5, 0.0, 0.0717], ["N", 0.6667, 0.3333, 0.0717], ["N", 0.8333, 0.6667, 0.0717], ["N", 0.8333, 0.1667, 0.0717], ["Ga", 0.0, 0.5, 0.1151], ["Ga", 0.1667, 0.8333, 0.1151], ["Ga", 0.0, 0.0, 0.1151], ["Ga", 0.1667, 0.3333, 0.1151], ["Ga", 0.3333, 0.6667, 0.1151], ["Ga", 0.3333, 0.1667, 0.1151], ["Ga", 0.5, 0.5, 0.1151], ["Ga", 0.6667, 0.8333, 0.1151], ["Ga", 0.5, 0.0, 0.1151], ["Ga", 0.6667, 0.3333, 0.1151], ["Ga", 0.8333, 0.6667, 0.1151], ["Ga", 0.8333, 0.1667, 0.1151], ["N", 0.1667, 0.6667, 0.1293], ["N", 0.3333, 1.0, 0.1293], ["N", 0.1667, 0.1667, 0.1293], ["N", 0.3333, 0.5, 0.1293], ["N", 0.5, 0.8333, 0.1293], ["N", 0.5, 0.3333, 0.1293], ["N", 0.6667, 0.6667, 0.1293], ["N", 0.8333, 1.0, 0.1293], ["N", 0.6667, 0.1667, 0.1293], ["N", 0.8333, 0.5, 0.1293], ["N", 0.0, 0.8333, 0.1293], ["N", 1.0, 0.3333, 0.1293], ["Ga", 0.1667, 0.6667, 0.1726], ["Ga", 0.3333, 1.0, 0.1726], ["Ga", 0.1667, 0.1667, 0.1726], ["Ga", 0.3333, 0.5, 0.1726], ["Ga", 0.5, 0.8333, 0.1726], ["Ga", 0.5, 0.3333, 0.1726], ["Ga", 0.6667, 0.6667, 0.1726], ["Ga", 0.8333, 1.0, 0.1726], ["Ga", 0.6667, 0.1667, 0.1726], ["Ga", 0.8333, 0.5, 0.1726], ["Ga", 0.0, 0.8333, 0.1726], ["Ga", 1.0, 0.3333, 0.1726], ["N", 0.0, 0.5, 0.1868], ["N", 0.1667, 0.8333, 0.1868], ["N", 0.0, 0.0, 0.1868], ["N", 0.1667, 0.3333, 0.1868], ["N", 0.3333, 0.6667, 0.1868], ["N", 0.3333, 0.1667, 0.1868], ["N", 0.5, 0.5, 0.1868], ["N", 0.6667, 0.8333, 0.1868], ["N", 0.5, 0.0, 0.1868], ["N", 0.6667, 0.3333, 0.1868], ["N", 0.8333, 0.6667, 0.1868], ["N", 0.8333, 0.1667, 0.1868], ["Ga", 0.0, 0.5, 0.2302], ["Ga", 0.1667, 0.8333, 0.2302], ["Ga", 0.0, 0.0, 0.2302], ["Ga", 0.1667, 0.3333, 0.2302], ["Ga", 0.3333, 0.6667, 0.2302], ["Ga", 0.3333, 0.1667, 0.2302], ["Ga", 0.5, 0.5, 0.2302], ["Ga", 0.6667, 0.8333, 0.2302], ["Ga", 0.5, 0.0, 0.2302], ["Ga", 0.6667, 0.3333, 0.2302], ["Ga", 0.8333, 0.6667, 0.2302], ["Ga", 0.8333, 0.1667, 0.2302], ["N", 0.1667, 0.6667, 0.2443], ["N", 0.3333, 1.0, 0.2443], ["N", 0.1667, 0.1667, 0.2443], ["N", 0.3333, 0.5, 0.2443], ["N", 0.5, 0.8333, 0.2443], ["N", 0.5, 0.3333, 0.2443], ["N", 0.6667, 0.6667, 0.2443], ["N", 0.8333, 1.0, 0.2443], ["N", 0.6667, 0.1667, 0.2443], ["N", 0.8333, 0.5, 0.2443], ["N", 0.0, 0.8333, 0.2443], ["N", 1.0, 0.3333, 0.2443], ["H", 0.3333, 1.0, 0.2669], ["H", 0.1667, 0.1667, 0.2669], ["H", 0.3333, 0.5, 0.2669], ["H", 0.5, 0.8333, 0.2669], ["H", 0.6667, 0.6667, 0.2669], ["H", 0.6667, 0.1667, 0.2669], ["H", 0.8333, 0.5, 0.2669], ["H", 0.0, 0.8333, 0.2669], ["H", 1.0, 0.3333, 0.2669], ["O", 0.156, 0.8428, 0.6618], ["Y", 0.4756, 0.6771, 0.6938], ["O", 0.2886, 0.4371, 0.7916], ["O", 0.1022, 0.6424, 0.7097], ["O", 0.6374, 0.737, 0.7313], ["O", 0.625, 0.6758, 0.872], ["O", 0.763, 0.9527, 0.8448], ["O", 0.657, 0.3251, 0.6595], ["O", 0.1532, 0.761, 0.8634], ["O", 0.4397, 0.8061, 0.739], ["O", 0.7146, 0.9944, 0.7656], ["O", 0.8581, 0.4257, 0.9135], ["O", 0.5102, 0.0176, 0.6609], ["Ge", 0.3627, 0.373, 0.9408], ["O", 0.7623, 0.3673, 0.7843], ["Y", 0.015, 0.3346, 0.9315], ["O", 0.9082, 0.7059, 0.8402], ["O", 0.6665, 0.8152, 0.6662], ["Y", 0.2912, 0.0113, 0.8528], ["O", 0.5161, 0.3203, 0.7737], ["O", 0.8272, 0.6135, 0.9566], ["Y", 0.6827, 0.6926, 0.9193], ["O", 0.0859, 0.9704, 0.8765], ["O", 0.8565, 0.1475, 0.9589], ["Y", 0.9178, 0.1186, 0.6893], ["Y", 0.1621, 0.4964, 0.8623], ["Ge", 0.6503, 0.149, 0.6796], ["O", 0.6883, 0.5338, 0.7111], ["O", 0.4835, 0.5155, 0.6644], ["O", 0.3256, 0.2053, 0.9603], ["O", 0.3266, 0.1739, 0.6647], ["Ge", 0.9169, 0.3758, 0.7993], ["Ge", 0.0073, 0.7832, 0.8719], ["O", 0.2038, 0.1891, 0.7799], ["Ge", 0.416, 0.5776, 0.8142], ["O", 0.007, 0.4872, 0.9623], ["O", 0.9436, 0.2615, 0.7743], ["Y", 0.0982, 0.7079, 0.8129], ["O", 0.3235, 0.9195, 0.7071], ["Ge", 0.3543, 0.2261, 0.7574], ["O", 0.3568, 0.2216, 0.8319], ["Y", 0.0592, 0.9244, 0.7696], ["O", 0.0723, 0.5308, 0.7768], ["Ge", 0.3476, 0.6572, 0.9253], ["O", 0.5514, 0.5369, 0.8198], ["O", 0.2005, 0.7965, 0.7624], ["Y", 0.5686, 0.2146, 0.8122], ["Y", 0.7256, 0.1857, 0.7467], ["O", 0.1619, 0.8569, 0.9573], ["Y", 0.4975, 0.3521, 0.689], ["O", 0.1763, 0.5669, 0.9092], ["Y", 0.0519, 0.6616, 0.9344], ["O", 0.6277, 0.3372, 0.8524], ["O", 0.9276, 0.7245, 0.9056], ["Y", 0.1479, 0.3361, 0.7457], ["O", 0.3014, 0.4193, 0.8465], ["O", 0.984, 0.3003, 0.8816], ["O", 0.425, 0.56, 0.9161], ["O", 0.0014, 0.48, 0.8315], ["Ge", 0.1131, 0.4343, 0.6841], ["O", 0.6293, 0.0824, 0.8945], ["O", 0.512, 0.0065, 0.9563], ["O", 0.9812, 0.9808, 0.6654], ["Y", 0.9601, 0.0851, 0.8751], ["Ge", 0.4848, 0.9985, 0.9191], ["O", 0.9436, 0.682, 0.7747], ["Ge", 0.0412, 0.6287, 0.7488], ["O", 0.172, 0.9253, 0.8119], ["O", 0.7991, 0.9242, 0.9069], ["O", 0.1166, 0.3037, 0.6619], ["O", 0.0304, 0.1384, 0.9205], ["Y", 0.7725, 0.2885, 0.8726], ["O", 0.3311, 0.2883, 0.9063], ["Y", 0.8444, 0.4745, 0.6885], ["O", 0.0367, 0.5084, 0.6606], ["Ge", 0.8645, 0.0017, 0.9423], ["O", 0.6568, 0.3098, 0.9604], ["O", 0.8482, 0.6434, 0.6615], ["O", 0.3167, 0.6931, 0.9603], ["O", 0.9816, 0.3317, 0.7103], ["Y", 0.5486, 0.8839, 0.8601], ["Ge", 0.5895, 0.8231, 0.7578], ["Y", 0.5006, 0.4278, 0.8691], ["O", 0.6358, 0.2517, 0.7097], ["O", 0.7067, 0.845, 0.9587], ["Ge", 0.2271, 0.7698, 0.6852], ["O", 0.7908, 0.2223, 0.8237], ["Ge", 0.737, 0.4469, 0.9363], ["O", 0.7086, 0.0646, 0.7066], ["Y", 0.165, 0.0222, 0.6968], ["O", 0.258, 0.504, 0.7078], ["O", 0.989, 0.9707, 0.9613], ["Y", 0.8623, 0.0702, 0.8038], ["Y", 0.8092, 0.7609, 0.6943], ["O", 0.2103, 0.3725, 0.9576], ["O", 0.5047, 0.0586, 0.7654], ["O", 0.3552, 0.3262, 0.7274], ["Y", 0.7187, 0.5197, 0.7586], ["O", 0.0642, 0.1329, 0.7232], ["O", 0.361, 0.6758, 0.8366], ["Y", 0.7386, 0.7429, 0.8291], ["O", 0.4412, 0.8202, 0.9058], ["O", 0.3242, 0.7078, 0.6647], ["Ge", 0.2411, 0.2779, 0.8177], ["O", 0.5455, 0.7356, 0.7925], ["O", 0.5136, 0.4952, 0.9608], ["Ge", 0.3644, 0.9236, 0.746], ["O", 0.6362, 0.4728, 0.9101], ["O", 0.2809, 0.054, 0.7439], ["O", 0.4798, 0.0137, 0.8381], ["O", 0.8762, 0.4894, 0.7356], ["O", 0.0658, 0.1808, 0.8296], ["O", 0.8744, 0.888, 0.7931], ["Y", 0.1818, 0.0477, 0.9291], ["O", 0.3468, 0.0151, 0.9044], ["O", 0.994, 0.8435, 0.7216], ["O", 0.8133, 0.2046, 0.659]]}, "definitions": "The barrier for holes is the channel's valence edge less the insulator's, and that for electrons is the insulator's conduction edge less the channel's. By our own rule, the glass's valence edge passes over one filled level for every 20 anions, which in oxides usually puts it 0.2 to 0.7 eV under the highest, and with nitrogen can put it further. Its conduction edge passes over up to as many empty levels that are spread over fewer than ten atoms.", "run_times": ["r²SCAN and HSE06 on the channel's crystal (4 atoms): 11 s on 16 vCPUs (Intel Xeon).", "melt, quench and vibrations of the glass with PET-MAD, 6 runs (108 atoms): 858 to 2,234 s each on 4 vCPUs (AMD EPYC, Intel Xeon).", "r²SCAN relaxation of the glass in the DFT code, 6 runs (108 atoms): 226 to 385 s each on 16 vCPUs (AMD EPYC, Intel Xeon).", "levels of the glass in the DFT code, once with HSE06 and twice with dielectric-dependent PBE0, 6 runs (108 atoms): 315 to 548 s each on 16 vCPUs (AMD EPYC).", "melt and quench of the insulator on the channel with PET-MAD, 10 runs (285 atoms): 666 to 1,454 s each on 16 vCPUs (AMD EPYC, Intel Xeon).", "r²SCAN relaxation of the stack in the DFT code, 10 runs (375 atoms): 498 to 761 s each on 16 vCPUs (AMD EPYC, Intel Xeon)."]}